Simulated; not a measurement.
{"formula": "Y2Mn17C3", "space_group": "R3", "property": "plasma frequency and Fermi velocity", "method": {"name": "r²SCAN", "program": "The DFT code and BoltzTraP2 26.3.1", "known_error": "In our tests on 28 metals, its plasma frequencies missed the measured ones by 13% in the median and were mostly too high, most of all in the magnets Fe and FeSn, at 1.7 and 2.6 times the measured."}, "notes": ["BoltzTraP2 interpolated the bands from 909 irreducible k-points. The sums over the Fermi surface are at 300 K, without spin–orbit coupling. The plasma frequency is Drude's, unscreened. All electrons are taken to have one mean free path λ, which isn't calculated. Correlations that make electrons heavier are left out.", "These are the figures of the magnetic order that is given, and can change much with that order.", "The remaining notes are on the crystal's structure and ground state.", "A non-collinear magnetic order, of which none was calculated, may be lower.", "r²SCAN can give a metal moments that are too large, or that the real one lacks, and can choose the wrong order.", "r²SCAN's large moments on Mn made several metals' volumes over 5% too large in our tests."], "caution": "The crystal's structure or ground state is in some doubt; see the notes after the results.", "structure": {"cell": {"a": 8.908, "c": 13.314}, "sites": [["Y", "3a", 0, 0, 0], ["Y", "3a", 0, 0, 0.3226], ["Mn", "3a", 0, 0, 0.5576], ["Mn", "3a", 0, 0, 0.7554], ["Mn", "9b", 0.0025, 0.4995, 0.8108], ["Mn", "9b", 0.0027, 0.2806, 0.6594], ["Mn", "9b", 0.0499, 0.6693, 0.3266], ["Mn", "9b", 0.1648, 0.3361, 0.847], ["Mn", "9b", 0.1739, 0.8245, 0.4948], ["C", "9b", 0.0002, 0.4963, 0.6629]], "relaxed_in": "r²SCAN", "starting_structure": "a calculated one from the Alexandria database"}, "values": {"plasma_frequency_eV": 1.12, "rms_fermi_velocity_1e5_m_per_s": 0.91, "resistivity_times_mean_free_path_1e-16_ohm_m2": 39.0, "lowest_plasma_frequency_eV": 0.97, "highest_plasma_frequency_eV": 1.19, "resistivity_times_mean_free_path_along_best_axis_1e-16_ohm_m2": 35.2, "resistivity_times_mean_free_path_along_worst_axis_1e-16_ohm_m2": 49.6, "spin_polarisation_of_current_percent": 13}, "ground_state": {"method": "r²SCAN", "program": "dft", "energy_above_hull_meV_per_atom": 26, "magnetic_order": "ferrimagnetic", "kind_of_order_is_decided_in_this_method": false}, "notes_on_the_results": {"notes": ["The plasma frequency is 1.19 eV in the ab plane and 0.97 along c, with a root mean square of 1.12.", "The resistivity times λ is 35.2 × 10⁻¹⁶ Ω m² in the ab plane and 49.6 along c, with a harmonic mean of 39.0.", "The mean plasma frequency is 0.85 eV for the majority spin and 0.74 eV for the minority spin, which add in squares. In these sums the two spins have 0.41 and 0.40 states per eV and atom, with root-mean-square velocities of 0.97 and 0.85 × 10⁵ m/s. With one relaxation time, the current's spin polarisation is 13%, in favour of the majority spin.", "The remaining notes are on the crystal's structure and ground state.", "The crystal's structure is within 0.1 Å of space group R3m.", "The crystal's relaxation began in space group R-3m with 22 atoms in the primitive cell, and didn't keep that symmetry.", "The magnetic order is undecided, since the runs disagree on how the lowest states rank.", "Against the structure on which the magnetic orders were first compared, the lowest one's relaxation strains the crystal by up to 2.0% and shifts atoms by up to 0.15 Å."]}, "run_times": {"this_property": ["r²SCAN single point with band energies, 10 runs (22 atoms, 400 k-points, spin-polarised): from 1.9 min (bands at 183 k-points) to 7.1 min (bands at 320 k-points) on 16 vCPUs, summing to 46 min.", "BoltzTraP2, band interpolation and Boltzmann transport, 4 runs (22 atoms, 20 bands): from 2 s (60 irreducible k-points) to 8 s (909 irreducible k-points) on 4 vCPUs (AMD EPYC), summing to 16 s.", "Together these used 12 vCPU-hours."]}}